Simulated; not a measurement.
{"formula": "CaLa2Pd4Ga3", "space_group": "P-4m2", "property": "relaxed structure and formation energy", "method": {"name": "r²SCAN", "program": "dft", "known_error": "On alloys and other crystals with few anions or none in our tests, it missed measured formation enthalpies by 0.05 eV per atom and volumes by 1.5% on average. Its competing phases and elements may have used any of our builds. Put on one zero, their energies agreed within 0.13 meV per atom in nine of ten, but about one magnetic run in fifty ended in another state."}, "notes": ["The hull is built from a list of measured and predicted phases of these elements, in the same method. Most of those were relaxed by a learned potential and then loosely by DFT, which in a few left the potential's cell as it was.", "In our tests the cohesive energies of 22 transition metals missed by 0.4 eV per atom on average, and a compound carries its elements' errors in proportion.", "The states at the Fermi level are averaged over about 0.1 eV.", "A label such as Pd1 counts that element's sites, in the structure's order.", "Our list of phases has no other structure of this formula, so none was compared."], "structure": {"cell": {"a": 4.318, "c": 11.282}, "sites": [["Ca", "1a", 0, 0, 0], ["La", "2g", 0, 0.5, 0.273], ["Pd", "1c", 0.5, 0.5, 0.5], ["Pd", "1d", 0, 0, 0.5], ["Pd", "2g", 0, 0.5, 0.8421], ["Ga", "1b", 0.5, 0.5, 0], ["Ga", "2g", 0, 0.5, 0.6173]], "relaxed_in": "r²SCAN", "before_relaxation": {"source": "a calculated one from the Alexandria database", "space_group": "P-4m2", "cell": {"a": 4.311, "c": 11.531}, "sites": [["Ca", "1a", 0, 0, 0], ["La", "2g", 0, 0.5, 0.2735], ["Pd", "1c", 0.5, 0.5, 0.5], ["Pd", "1d", 0, 0, 0.5], ["Pd", "2g", 0, 0.5, 0.8402], ["Ga", "1b", 0.5, 0.5, 0], ["Ga", "2g", 0, 0.5, 0.6185]]}}, "values": {"formation_energy_eV_per_atom": -0.8, "energy_above_hull_meV_per_atom": 65, "cohesive_energy_eV_per_atom": 4.29, "band_gap_eV": 0.0, "states_at_fermi_level_per_eV_per_atom": 0.64, "unenhanced_sommerfeld_coefficient_mJ_per_K2_per_mol_of_atoms": 1.5, "density_g_per_cm3": 7.52, "volume_Å3_per_atom": 21.04, "magnetic_order": "none", "dimensions_of_bonding": 3, "is_polar": false, "nearest_neighbours_Å": {"Pd–Ga": 2.53, "Ca–Pd": 2.8, "La–Ga": 3.29}, "neighbours": {"Ca": "4 Pd at 2.80 Å, 4 Ga at 3.05 Å and 4 La at 3.76 Å", "La": "6 Ga (4 at 3.29 and 2 at 3.76 Å), 8 Pd (4 at 3.32 and 4 at 3.35 Å) and 2 Ca at 3.76 Å", "Pd1 and Pd2": "4 Ga at 2.53 Å, 4 Pd at 3.05 Å and 4 La at 3.35 Å [distorted cuboctahedron]", "Pd3": "3 Ga (1 at 2.54 and 2 at 2.80 Å), 2 Ca at 2.80 Å and 4 La at 3.32 Å", "Ga1": "4 Pd at 2.80 Å, 4 Ca at 3.05 Å and 4 La at 3.76 Å", "Ga2": "5 Pd (4 at 2.53 and 1 at 2.54 Å) and 4 La at 3.29 Å"}, "lowest_mixture_of_other_formulas": [{"formula": "La3Pd4Ga4", "space_group": "Immm", "share_of_atoms": 0.55, "formation_energy_eV_per_atom": -0.882, "structure_is_by_analogy": true}, {"formula": "Ca2Pd2Ga", "space_group": "C2/c", "share_of_atoms": 0.25, "formation_energy_eV_per_atom": -0.8, "structure_is_from": "the Materials Project"}, {"formula": "LaPd2Ga", "space_group": "Pnma", "share_of_atoms": 0.2, "formation_energy_eV_per_atom": -0.898, "structure_is_from": "the Materials Project"}], "energy_above_that_mixture_meV_per_atom": 65}, "notes_on_the_results": {"notes": ["DFT reaches this structure both by itself and after a learned potential has taken the relaxation's first steps. No distortion of lower symmetry was looked for, except any that an order of spins or orbitals brings, so the crystal may be unstable against one.", "The formation energy is relative to fcc Ca, double hcp La, fcc Pd (ferromagnetic in r²SCAN, unlike the real metal; the moments lower that metal by about 10 meV per Pd atom) and α-Ga.", "No lower state came from starting with parallel or opposed spins."]}, "run_times": {"relaxation_and_ground_state": ["The learned potential PET-MAD, first guess at the structure, which DFT may not use (10 atoms): 13 s on 4 vCPUs (Intel Xeon).", "r²SCAN single point, 10 runs: from 16 s (10 atoms, 50 k-points, spin-polarised) to 41 s (20 atoms, 72 k-points, spin-polarised, light settings) on 4 vCPUs (Intel Xeon), summing to 4.8 min.", "r²SCAN single point, 2 runs (20 atoms, 72 k-points, spin-polarised, light settings): 25 to 58 s each on 16 vCPUs.", "r²SCAN relaxation, 3 runs (10 atoms): from 9 s (196 k-points, 2 steps) to 29 s (384 k-points, 5 steps) on 16 vCPUs, summing to 54 s.", "r²SCAN relaxation (10 atoms, 100 k-points, 4 steps): 18 s on 4 vCPUs (Intel Xeon).", "r²SCAN single point with band energies (10 atoms, 256 k-points, bands at 121 k-points): 9 s on 16 vCPUs (AMD EPYC).", "Together these used 60 vCPU-minutes."]}}